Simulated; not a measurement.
{"step": "CH3O* → HCHO* + H*", "face": "Al₃Ta(110)", "about": "Part of a network of reactions for the thermal atomic layer deposition of Al3Ta on itself. The slab was cut from the crystal at rev-vdW-DF2's lattice (a = 3.846, c = 8.550 Å), and is 8.1 Å thick, with its lowest 57% of atoms held and Al outermost. In rev-vdW-DF2 it had the lowest surface energy of 23 endings of 9 low-index faces that aren't polar, each in its smallest cell, at chemical potentials midway between those of the film's equilibria with its two neighbouring solids. In rev-vdW-DF2's tests of this slab with Cl, CO and an adatom, a finer k-mesh than the energies' moved an energy of adsorption by up to 0.01 eV (0.7%), a wider cell (where the site was the same) by 0.01 eV (0.6%), and more held layers by 0.04 eV (2.3%), where the percentages are of those energies' mean size.", "method": "Plane-wave PAW DFT in our DFT code. rev-vdW-DF2 made the structures and vibrations, from starts that learned potentials proposed, and r²SCAN+rVV10, optB88-vdW and RPBE are single points on those structures. optB88-vdW is close kin to rev-vdW-DF2, so their agreement shows little, and RPBE has no dispersion, so it binds large fragments too weakly. A star marks what is adsorbed. Each fragment is alone in its cell on a clean face, where a film that grows is crowded and rough. Energies are electronic, with no zero-point energy unless they say so. The slab is Al66Ta18, with its lowest 48 atoms held, in a cell of 1.40 nm² by 25 Å, with a dipole correction. Its k-mesh is 2×2 shifted for structures and 3×3 for energies, which are extrapolated from a Gaussian smearing of 0.2 eV. Each energy had a search for lower electronic states. rev-vdW-DF2's also tested for a magnet, and the other methods have spin only where it found one. Wavenumbers are with the slab held still, so by the reduced mass the stretch of a bond to one of its atoms is too low, by up to about half where that atom is much the lighter. Reactants and products are each at their lowest found, and apart, from runs that aren't among those timed here. Atoms count as bonded within 1.22 times the sum of their covalent radii plus 0.1 Å, and hollows of different stacking aren't told apart.", "search": "The learned potential PET-MAD began 18 scans and 40 guesses with the bonds half made, and refined the lowest, which it also tried at 24 other places. Another learned potential climbed from 32 copies of the lowest tops. DFT tried 3 of the lowest paths, and a lower one may exist. Moves between sites and conformers are taken to be faster than the step. One calculator jumped between all these structures, which is the likely cause of any warning on its trajectory's energy.", "known_errors": ["Against 15 barriers of small molecules on Ru, Rh, Ir and NiAl, derived from measurements (three are those of functionals that match molecular beams, one of them RPBE), the mean absolute error was 0.41 eV (46% of the mean size) in rev-vdW-DF2, 0.50 (55%) in r²SCAN+rVV10, 0.35 (39%) in optB88-vdW and 0.16 (18%) in RPBE. On average rev-vdW-DF2 put the 7 from the gas 0.56 eV (77%) too low, the 5 splittings on the surface 0.29 eV (31%) too low and the 3 recombinations 0.28 eV (22%) too high. In rev-vdW-DF2, 29 differences between them of over 0.2 eV (0.87 on average) were 58% off, and 86% had the right sign. So rev-vdW-DF2 missed our pass mark (0.2 eV and 25%, with differences under 50% off and 85% right in sign). RPBE met it. Trends between faces are barely tested. No measured case had a halogen, a precursor or a large ligand, or was on Mo or a silicide.", "A random 162 steps were searched again on PET-MAD alone, about three times as hard and from another seed. In rev-vdW-DF2 its top was over 0.1 eV lower (about 14% of a typical barrier) in 24, and that much higher in 11. Only 10 of the lower ones were converged saddles that lead to the products, and those were at most 0.5 eV lower.", "As a test of the program alone, VASP made r²SCAN+rVV10 single points on the same structures for 1099 steps of smaller fragments without spin. Its barriers differed from our DFT code's by a mean 0.004 eV (0.6% of their mean size), and by at most 0.03."], "outcome": "The top is a saddle that was converged on DFT's forces, with a negative curvature along its mode. DFT relaxations from its two sides gave the structures before and after it. Those could stop at 0.05 eV/Å, so either may be a shelf and no true minimum.", "top_above_the_reactants_eV": {"rev-vdW-DF2": 1.88, "r²SCAN+rVV10": 1.95, "optB88-vdW": 1.97, "RPBE": 2.13, "range": "0.25 eV, 13% of their mean size (0.09 eV without RPBE)"}, "reaction_energy_eV": {"rev-vdW-DF2": 1.21, "r²SCAN+rVV10": 1.3, "optB88-vdW": 1.22, "RPBE": 1.45, "range": "0.24 eV, 19% of their mean size (0.09 eV without RPBE)", "signs": "agree"}, "rates": {"about": "By transition-state theory, at kT/h over the highest in free energy of the top and the two sides, with no tunnelling, diffusion or count of equivalent paths. Where two fragments meet, a constant is per site, and is to be multiplied by both coverages. The adsorbate's atoms vibrate harmonically on a rigid slab, with imaginary modes and those under 50 cm⁻¹ raised to that, which understates the entropy of what is loosely bound.", "°C": [200, 300, 400], "forward": {"rev-vdW-DF2_zero_point_change_to_the_top_eV": -0.17, "rev-vdW-DF2_prefactor_over_the_top_at_300_°C_per_s": "6.1e+11", "log10_rate_constant_per_s": {"rev-vdW-DF2": [-6.5, -3.3, -1.0], "r²SCAN+rVV10": [-7.2, -3.9, -1.5], "optB88-vdW": [-7.4, -4.0, -1.6], "RPBE": [-9.1, -5.4, -2.9], "range": [2.6, 2.1, 1.9], "range_without_RPBE": [0.9, 0.7, 0.6]}}, "backward": {"rev-vdW-DF2_zero_point_change_to_the_top_eV": -0.01, "rev-vdW-DF2_prefactor_over_the_top_at_300_°C_per_s": "1.1e+13", "log10_rate_constant_per_s": {"rev-vdW-DF2": [6.0, 7.3, 8.2], "r²SCAN+rVV10": [6.2, 7.4, 8.3], "optB88-vdW": [5.1, 6.6, 7.6], "RPBE": [5.8, 7.1, 8.0], "range": [1.1, 0.8, 0.7], "range_without_RPBE": [1.1, 0.8, 0.7]}}}, "in_rev-vdW-DF2": {"apart": {"CH3O*": "O to 2 Al", "HCHO*": "C to 2 Al and 1 Ta; O to 2 Al", "H*": "H to 2 Al"}, "along_the_path": {"before": {"eV_against_the_top_on_the_structures_mesh": -1.69, "parting_C1–H2_Å": 1.1, "bonded": "O to 2 Al"}, "top": {"eV_against_the_top_on_the_structures_mesh": 0.0, "parting_C1–H2_Å": 1.49, "bonded": "C to 1 Ta; H to 1 Ta; O to 2 Al"}, "after": {"eV_against_the_top_on_the_structures_mesh": -0.32, "parting_C1–H2_Å": 2.13, "bonded": "C to 2 Al and 1 Ta; H to 2 Al and 1 Ta; O to 2 Al"}}, "at_the_top": {"bonds_to_the_slab_Å": {"C1–Ta(s)": [2.57], "H2–Ta(s)": [1.86], "O5–Al(s)": [1.9, 1.9]}, "own_bonds_Å": {"C1–H3": 1.1, "C1–H4": 1.1, "C1–O5": 1.48}, "bader_charge_e": -1.68, "bader_charges_e": {"C1": 0.11, "H2": -0.42, "H3": 0.02, "H4": 0.02, "O5": -1.4}, "work_function_eV": {"clean": 4.01, "with_it": 3.92}, "d_band_centre_of_the_bonded_atoms_when_clean_eV": 0.47, "largest_move_of_a_slab_atom_Å": 0.17, "wavenumbers_cm-1": "846i 204 218 299 364 376 502 786 795 1195 1223 1404 1681 2895 2956", "structure_Å": "C1 0.00 0.00 1.33; H2 -0.06 -1.28 0.56; H3 0.90 -0.30 1.89; H4 -0.89 -0.29 1.91; O5 0.00 1.48 1.24; Ta(s) 0.00 -0.60 -1.17; Al(s) -1.44 1.70 0.03; Al(s) 1.45 1.70 0.03"}}, "run_times": ["a search for a fragment's poses with the learned potential PET-MAD (89 atoms): 187 s on 16 vCPUs (AMD EPYC).", "a search for a step's saddles with the learned potential PET-MAD (89 atoms): 1,503 s on 16 vCPUs (Intel Xeon).", "rev-vdW-DF2 search for a saddle and its ends in our DFT code, with the learned potential PET-MAD choosing the steps, 2 runs (89 atoms): 312 to 690 s each on 16 vCPUs (AMD EPYC).", "rev-vdW-DF2 relaxation of a slab in our DFT code (84 atoms): 35 s on 16 vCPUs (AMD EPYC).", "rev-vdW-DF2 single point on a slab in our DFT code, with a search for lower electronic states, 3 runs (84 to 89 atoms): 18 to 251 s each on 16 vCPUs (AMD EPYC).", "r²SCAN+rVV10 single point on a slab in our DFT code, with a search for lower electronic states, 2 runs (84 to 89 atoms): 126 to 137 s each on 16 vCPUs (AMD EPYC).", "optB88-vdW single point on a slab in our DFT code, with a search for lower electronic states, 2 runs (84 to 89 atoms): 29 to 67 s each on 16 vCPUs (AMD EPYC).", "RPBE single point on a slab in our DFT code, with a search for lower electronic states, 2 runs (84 to 89 atoms): 28 to 46 s each on 16 vCPUs (AMD EPYC).", "searches for saddles and their ends with a learned potential, and not DFT (89 atoms): 46 s on one shared H100.", "rev-vdW-DF2 force constants of an adsorbate by finite differences in our DFT code (89 atoms): 423 s on 16 vCPUs (AMD EPYC)."]}